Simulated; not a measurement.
{"formula": "BiAlO3", "space_group": "Pmc2_1", "property": "Seebeck coefficient against doping and temperature", "of": {"carriers": "holes"}, "method": {"name": "Boltzmann equation at a constant relaxation time, on HSE06's bands with spin–orbit coupling, as our own script fitted them to its levels and r²SCAN's", "program": "The DFT code and BoltzTraP2 26.3.1", "known_error": "In our only tests with gaps over 1 eV in r²SCAN, on three oxides and TiCoSb, whose gaps reach 2.2 eV, it fell short of all 14 measured coefficients, typically by a third."}, "notes": ["BoltzTraP2 interpolated the bands from 249 k-points that symmetry leaves distinct, and misses further points near the edges by about 2 meV.", "Each mass is that of one parabolic band with as many holes and the same conductivity or Seebeck coefficient.", "The values without an axis are for grains of all orientations side by side.", "While one sign of carrier conducts, the coefficient depends on how the relaxation time changes with energy, and not on its length. The second set of values has scattering in proportion to the density of states, which in doped crystals missed measurements by more, nearly always falling short, and sometimes had the wrong sign.", "Doping only moves the Fermi level in the static crystal's bands, which is crude at 10²¹ per cm³. Phonon drag and polarons are left out, and whether the crystal can be so doped or so heated isn't calculated.", "The remaining notes are on the crystal's structure and ground state.", "With spin–orbit coupling a gap in r²SCAN is usually too narrow, so it needn't be nearer the real one than the gap without."], "caution": "The crystal's structure or ground state is in some doubt; see the notes after the results.", "structure": {"cell": {"a": 3.637, "b": 5.593, "c": 5.75}, "sites": [["Bi", "2a", 0, 0.1952, 0], ["Al", "2b", 0.5, 0.2953, 0.4372], ["O", "2a", 0, 0.2381, 0.3819], ["O", "2b", 0.5, 0.0222, 0.6247], ["O", "2b", 0.5, 0.4635, 0.144]], "relaxed_in": "r²SCAN", "starting_structure": "a calculated one from the Alexandria database"}, "values": {"net_doping_per_cm3": [1e+18, 1e+19, 1e+20, 1e+21], "seebeck_coefficient_microvolt_per_K": {"300 K": [456, 261, 97, 64], "600 K": [557, 361, 183, 109], "900 K": [647, 450, 267, 147]}, "seebeck_coefficient_with_scattering_by_density_of_states_microvolt_per_K": {"300 K": [410, 216, 61, -37], "600 K": [491, 294, 111, -16], "900 K": [548, 350, 160, 14]}, "seebeck_coefficient_by_axis_microvolt_per_K": {"a": {"300 K": [460, 265, 96, 79], "600 K": [561, 365, 188, 123], "900 K": [657, 460, 278, 156]}, "b": {"300 K": [458, 263, 100, 53], "600 K": [558, 362, 183, 100], "900 K": [644, 448, 263, 143]}, "c": {"300 K": [449, 255, 97, 49], "600 K": [550, 354, 176, 92], "900 K": [634, 437, 253, 136]}}, "conductivity_over_relaxation_time_1e18_per_ohm_m_s": {"300 K": [0.035, 0.35, 3.5, 23], "600 K": [0.033, 0.33, 3.2, 22], "900 K": [0.028, 0.28, 2.7, 21]}, "conductivity_over_relaxation_time_by_axis_1e18_per_ohm_m_s": {"a": {"300 K": [0.044, 0.45, 4.5, 33], "600 K": [0.043, 0.43, 4.1, 32], "900 K": [0.038, 0.38, 3.7, 30]}, "b": {"300 K": [0.025, 0.26, 2.6, 17], "600 K": [0.025, 0.24, 2.4, 16], "900 K": [0.021, 0.21, 2.0, 15]}, "c": {"300 K": [0.036, 0.35, 3.3, 19], "600 K": [0.032, 0.32, 3.0, 18], "900 K": [0.026, 0.26, 2.5, 17]}}, "fermi_level_below_the_valence_band_top_eV": {"300 K": [-0.07, -0.01, 0.1, 0.32], "600 K": [-0.2, -0.08, 0.07, 0.29], "900 K": [-0.37, -0.19, 0.0, 0.25]}, "conductivity_mass_in_electron_masses": {"300 K": [0.8, 0.8, 0.81, 1.2], "600 K": [0.85, 0.85, 0.89, 1.3], "900 K": [0.99, 1.0, 1.0, 1.4]}, "seebeck_mass_in_electron_masses": {"300 K": [0.75, 0.74, 0.75, 2.2], "600 K": [0.82, 0.82, 0.89, 2.0], "900 K": [1.1, 1.1, 1.2, 2.0]}, "highest_power_factor_over_relaxation_time_1e10_W_per_m_K2_s": {"300 K": 9.5, "600 K": 27, "900 K": 45}, "doping_at_that_power_factor_per_cm3": {"300 K": 1e+21, "600 K": 1e+21, "900 K": 1e+21}, "seebeck_coefficient_at_that_power_factor_microvolt_per_K": {"300 K": 64, "600 K": 109, "900 K": 147}, "with_a_coefficient_of_at_least_100_microvolt_per_K": {"highest_power_factor_over_relaxation_time_1e10_W_per_m_K2_s": {"300 K": 3.4}, "doping_at_that_power_factor_per_cm3": {"300 K": 6e+19}, "seebeck_coefficient_at_that_power_factor_microvolt_per_K": {"300 K": 128}}, "gap_of_these_bands_eV": 3.27}, "ground_state": {"method": "r²SCAN", "program": "dft", "energy_above_hull_meV_per_atom": 59, "magnetic_order": "none"}, "notes_on_the_results": {"notes": ["The bands are r²SCAN's, corrected by a fit to HSE06's own levels at 54 k-points. Near the edges the fit misses a point that is left out of it by about 3 meV, on average.", "The bands have a gap of 3.27 eV, against a gap of 2.66 eV in r²SCAN with spin–orbit coupling.", "Within 0.3 eV of their top, the valence bands have maxima at the zone-boundary point k = (0.5, 0, 0) (one valley) and at a point near k = (0, 0.28, 0) (2 valleys, 0.28 eV lower). Here k is in the reciprocal axes of the conventional cell. Valleys with a barrier of under 15 meV between them count as one.", "The highest power factor is sought among the dopings of 10¹⁷ to 10²¹ per cm³ that give the coefficient the carriers' own sign, and leave the Fermi level within 0.5 eV of the gap. At 300, 600 and 900 K it is still rising at one of those limits. At 300 K its coefficient is under 100 μV/K in size, so the carriers' own conduction of heat would leave a poor thermoelectric.", "The remaining notes are on the crystal's structure and ground state.", "Another structure of this formula, one built by analogy with a form of BiGaO₃, in space group Pcca, lies 13 meV per atom below the crystal.", "Another structure of this formula, a measured one (COD 4002369) in space group R3c, lies 6 meV per atom below the crystal.", "Without spin–orbit coupling, a wide gap in r²SCAN of an oxide of Bi is typically within about 10% of the measured edge of absorption."]}, "run_times": {"this_property": ["r²SCAN+SOC single point with band energies, 5 runs (10 atoms, 72 k-points): from 7 s (bands at 16 k-points) to 14 s (bands at 127 k-points) on 16 vCPUs (Intel Xeon), summing to 57 s.", "r²SCAN+SOC single point with band energies (10 atoms, 72 k-points, bands at 9 k-points): 18 s on 4 vCPUs (Intel Xeon).", "Gaussian-process model of a hybrid's correction to the bands, 3 runs: 1 to 2 s each on 4 vCPUs (AMD EPYC), summing to 5 s.", "HSE06+SOC single point with band energies, 2 runs (10 atoms, 54 k-points, light settings): 44 s (bands at 21 k-points) and 88 s (bands at 17 k-points) on 16 vCPUs (Intel Xeon).", "BoltzTraP2, band interpolation and Boltzmann transport (10 atoms, 12 bands, 249 irreducible k-points): 16 s on 4 vCPUs (AMD EPYC).", "BoltzTraP2, band interpolation and search for valleys (10 atoms, 12 bands, 249 irreducible k-points): 12 s on 4 vCPUs (AMD EPYC).", "Together these used 54 vCPU-minutes."]}}